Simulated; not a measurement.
{"formula": "Rb3PdH5", "space_group": "P4/mbm", "property": "Bader charges", "method": {"name": "r²SCAN, with Bader's analysis of the density", "program": "our DFT code", "known_error": "In our tests on over 100 crystals, our DFT code's and VASP's mean charges of an element differed by 0.01 e in the median, and by about 0.3 e at most, in perchlorates, where our DFT code's match a calculation with all the electrons."}, "notes": ["Sites are numbered by element in the order of the structure's list, and are given only where an element's atoms differ by 0.05 e or more.", "A Bader charge is not an oxidation state: in a salt it's usually smaller, and in an alloy it also counts how the atoms share the space.", "Our own script averages the atoms' charges, and gives any maximum of the density on a bond between two like atoms of a non-metal or metalloid to those atoms.", "The remaining notes are on the crystal's structure and ground state.", "The gap in r²SCAN is typically 20 to 30% too narrow, by our tests."], "values": {"mean_charges_e": {"Rb": 0.8, "Pd": -0.07, "H": -0.46}, "charges_of_unlike_sites_e": {"H1": -0.76, "H2": -0.39}, "mean_basin_volumes_Å3": {"Rb": 29.2, "Pd": 28.1, "H": 12.8}}, "structure": {"cell": {"a": 7.727, "c": 6.024}, "sites": [["Rb", "2a", 0, 0, 0], ["Rb", "4h", 0.1841, 0.6841, 0.5], ["Pd", "2d", 0, 0.5, 0], ["H", "2b", 0, 0, 0.5], ["H", "8k", 0.3922, 0.8922, 0.1911]], "relaxed_in": "r²SCAN", "starting_structure": "a measured one, of the deuterated compound, from the Crystallography Open Database"}, "ground_state": {"method": "r²SCAN", "program": "our DFT code", "energy_above_hull_meV_per_atom": 0, "magnetic_order": "none"}, "run_times": {"this_property": ["Our DFT code, r²SCAN single point with Bader charges (18 atoms, 108 k-points): 16 s on 4 vCPUs (AMD EPYC)."]}}